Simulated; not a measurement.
{"formula": "Rb2TiO3", "space_group": "Cmce", "property": "band gap", "method": {"name": "HSE06, without phonons or spin–orbit coupling, but for the values that name the coupling", "program": "dft"}, "notes": ["HSE06's band edges were sought on its k-mesh, at points where the ground state's bands lie at or near their edges, and where its own levels pointed to a narrower gap. So a place that symmetry doesn't fix is usually taken from those bands, and is only rough.", "Coordinates of k are in the reciprocal axes of the conventional cell.", "The remaining notes are on the crystal's structure and ground state.", "A real form can lie above another if it is made at high pressure or temperature. DFT can also misrank two forms, as r²SCAN puts rutile above anatase, and hcp Co above bcc."], "structure": {"cell": {"a": 6.008, "b": 11.936, "c": 13.338}, "sites": [["Rb", "8f", 0, 0.0578, 0.1368], ["Rb", "8f", 0, 0.131, 0.5738], ["Ti", "8f", 0, 0.2456, 0.33], ["O", "8e", 0.25, 0.2775, 0.25], ["O", "8f", 0, 0.1018, 0.362], ["O", "8f", 0, 0.1684, 0.9378]], "relaxed_in": "r²SCAN", "starting_structure": "a calculated one from the Materials Project"}, "values": {"band_gap_eV": 5.62, "gap_type": "indirect, but nearly direct", "valence_top_at": "near k = (0.27, 1, 0)", "conduction_bottom_at": "Γ", "least_direct_gap_eV": 5.64, "least_direct_gap_at": "Γ", "band_gap_with_spin_orbit_eV": 5.62}, "ground_state": {"method": "r²SCAN", "program": "dft", "energy_above_hull_meV_per_atom": 6, "band_gap_eV": 4.46, "magnetic_order": "none"}, "notes_on_the_results": {"notes": ["Spin–orbit coupling doesn't change the gap in r²SCAN on this structure, and so is taken not to change HSE06's.", "The remaining notes are on the crystal's structure and ground state.", "The crystal lies 6 meV per atom above another structure of this formula, one built by analogy with a form of K₂TiO₃, in space group Cmcm."], "on_the_method": {"known_error": "In our tests on 35 oxides of early transition metals to which it gave over 4 eV, HSE06's gap was always wider than the measured one, mostly an edge of absorption, by 1.0 eV on average."}}, "run_times": {"this_property": ["HSE06 single point with band energies (24 atoms, 18 k-points, bands at 6 k-points): 40 s on 16 vCPUs (AMD EPYC).", "r²SCAN+SOC single point with band energies (24 atoms, 24 k-points, with a search for the band edges over many further k-points): 23 s on 16 vCPUs (AMD EPYC).", "Together these used 17 vCPU-minutes.", "Of these, the runs added for a study of the band edges with spin–orbit coupling (methods run: r²SCAN+SOC) used 6.1 vCPU-minutes.", "A calculation may also rest on runs that weren't added for it."]}}